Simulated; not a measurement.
{"formula": "Fe3B7O13Cl", "space_group": "R3c", "property": "lattice thermal conductivity", "of": {"temperature_K": 300}, "method": {"name": "the phonons' Boltzmann equation with three-phonon, four-phonon and isotope scattering but none by spins, and wave-like tunnelling between branches, on forces from r²SCAN+U", "program": "The DFT code, phono3py 4.13 and FourPhonon 1.3, with our own scripts for the force constants", "known_error": "In our test of r²SCAN near 300 K on 44 crystals that are bonded in three dimensions, it lay typically 13% above single crystals' measured values and 50% above polycrystals', and one in ten was off by a factor of 2. None of those was a metal or a magnet, or held hydrogen."}, "notes": ["The conductivity is a mean over directions, for the perfect lattice as it is at 0 K, whether or not that survives to this temperature.", "The force constants were fitted to the forces in 48 randomly displaced supercells, with Born charges found by perturbation theory with PBEsol+U, on the crystal as relaxed in that, with a U of 3.5 eV on Fe.", "The forces are those of the antiferromagnetic state that was calculated, at 0 K. Heat that the spins carry is left out, and so is their scattering of phonons. That scattering would lower the lattice's part, above all where the spins are disordered. In our test at 300 K, MnF₂, MnO and MnTe, and NiO and Fe₂O₃ with a U, came out at 0.7 to 1.4 times their measured conductivities, but Cr₂O₃ at 3.4 times.", "The strongest bonds set the cubic forces' share, which says little of a loosely held atom.", "The carriers' medians are weighted by the heat that each mode carries, and that of the free path needn't be the product of the other two. These medians follow whichever modes still carry the heat, so more scattering can raise them.", "Branches are counted from the lowest at each wavevector.", "The phonons' mesh has 225 wavevectors, and a listed mode's share of the heat is that of all its equivalent wavevectors together. The modes nearest Γ also stand for the longer waves that the mesh misses, so their shares, and those of the lowest frequencies, depend on the mesh.", "Tunnelling between branches is in the conductivity, and is left out of the shares of the heat and of the medians.", "The crystal is taken as perfectly ordered, and any mixing of its elements on one kind of site, as in a solid solution, would usually lower the conductivity, and greatly if their masses differ widely.", "The heat capacity and the diffusivity too are the vibrations' alone.", "Wavevectors q are in the reciprocal axes of the conventional cell.", "The remaining notes are on the crystal's structure and ground state.", "In our tests on oxides, the gap in r²SCAN with a U missed measured ones by 0.5 eV on average, and was about as often too wide as too narrow.", "r²SCAN+U can choose the wrong magnetic order, or give one to a crystal that really has none.", "With a U, an order of the d orbitals can distort a crystal far more than it really does."], "caution": "The crystal's structure or ground state is in some doubt; see the notes after the results.", "structure": {"cell": {"a": 8.64, "c": 21.052}, "sites": [["Fe", "18b", 0.0382, 0.5184, 0], ["B", "6a", 0, 0, 0.1095], ["B", "18b", 0.0051, 0.501, 0.2558], ["B", "18b", 0.0997, 0.2023, 0.4773], ["O", "6a", 0, 0, 0.493], ["O", "18b", 0.0009, 0.1592, 0.6121], ["O", "18b", 0.0231, 0.2246, 0.9185], ["O", "18b", 0.0304, 0.4443, 0.6943], ["O", "18b", 0.0752, 0.3786, 0.1354], ["Cl", "6a", 0, 0, 0.2738]], "relaxed_in": "r²SCAN+U (U = 2.5 eV on Fe)", "starting_structure": "a calculated one from the Materials Cloud three-dimensional crystals database, as copied in the data set Massive Atomic Diversity"}, "values": {"conductivity_W_per_m_K": 10, "conductivity_by_axis_W_per_m_K": {"a": 9.4, "b": 9.4, "c": 11}, "isotopically_pure_conductivity_W_per_m_K": 10, "conductivity_in_100_nm_grains_W_per_m_K": 5.1, "conductivity_by_axis_within_one_100_nm_grain_W_per_m_K": {"a": 4.9, "b": 4.9, "c": 5.4}, "frequency_below_which_heat_is_carried_in_100_nm_grains_cm-1": {"50%": 91, "90%": 330}, "percent_of_heat_by_the_lowest_three_branches_in_100_nm_grains": 55, "lattice_thermal_diffusivity_mm2_per_s": 4.2, "isochoric_heat_capacity_MJ_per_m3_K": 2.4, "heat_carriers": {"median_free_path_nm": 110, "median_speed_km_per_s": 4.4, "median_lifetime_ps": 21, "percent_of_heat_capacity_that_carries_half_the_heat": 0.37}, "frequency_below_which_heat_is_carried_cm-1": {"50%": 71, "90%": 221}, "percent_of_heat_by_frequency_cm-1": {"0 to 50": 38, "50 to 100": 38, "100 to 150": 8, "150 to 200": 4, "200 to 250": 3, "250 to 300": 2, "300 to 350": 2, "over 350": 4}, "percent_of_heat_by_branch": {"1": 31, "2": 27, "3": 19, "4": 2, "5": 1, "6": 0, "7 to 144": 21}, "modes_that_carry_the_most_heat": [{"branch": 1, "at": "q = (1/5, 0, 0)", "equivalent_wavevectors": 6, "frequency_cm-1": 44, "speed_km_per_s": 4.6, "lifetime_ps": 74, "percent_of_heat": 8.3}, {"branch": 3, "at": "q = (1/5, 0, 0)", "equivalent_wavevectors": 6, "frequency_cm-1": 76, "speed_km_per_s": 7.4, "lifetime_ps": 18, "percent_of_heat": 5.4}, {"branch": 3, "at": "q = (0, 0, 1/3)", "equivalent_wavevectors": 2, "frequency_cm-1": 43, "speed_km_per_s": 7.9, "lifetime_ps": 84, "percent_of_heat": 5.1}, {"branch": 2, "at": "q = (1/5, 0, 0)", "equivalent_wavevectors": 6, "frequency_cm-1": 45, "speed_km_per_s": 4.9, "lifetime_ps": 38, "percent_of_heat": 4.8}, {"branch": 1, "at": "q = (0, 0, 1/3)", "equivalent_wavevectors": 2, "frequency_cm-1": 26, "speed_km_per_s": 4.7, "lifetime_ps": 190, "percent_of_heat": 4.1}, {"branch": 2, "at": "q = (0, 0, 1/3)", "equivalent_wavevectors": 2, "frequency_cm-1": 26, "speed_km_per_s": 4.7, "lifetime_ps": 190, "percent_of_heat": 4.1}, {"branch": 1, "at": "q = (0, 1/5, 1/3)", "equivalent_wavevectors": 6, "frequency_cm-1": 49, "speed_km_per_s": 4.4, "lifetime_ps": 46, "percent_of_heat": 3.9}, {"branch": 1, "at": "q = (1/5, 0, 1/3)", "equivalent_wavevectors": 6, "frequency_cm-1": 50, "speed_km_per_s": 4.4, "lifetime_ps": 45, "percent_of_heat": 3.7}], "heat_capacity_weighted_anharmonic_linewidth_percent_of_frequency": 0.83, "cubic_forces_at_classical_thermal_displacements_percent_of_harmonic": 10, "four_phonon_percent_of_heat_carrying_phonons_scattering": 5, "tunnelling_percent_of_conductivity": 6}, "ground_state": {"method": "r²SCAN+U", "program": "dft", "energy_above_hull_meV_per_atom": 0, "magnetic_order": "antiferromagnetic"}, "notes_on_the_results": {"notes": ["The conductivity would be 6% higher without four-phonon scattering, and unchanged in the relaxation-time approximation.", "Our own correction for the longest sound waves, which phono3py's mesh samples poorly, gives 16% of the conductivity.", "The grains' walls are taken to scatter every phonon. The conductivity in grains includes 0.61 W/(m K) of tunnelling, which was calculated again with the walls' scattering added to the modes' widths. The values by axis within one grain include tunnelling.", "Tunnelling isn't calculated again for the mean values without four-phonon scattering and with one isotope of each element, but is held at 0.62 W/(m K).", "By the fitted force constants, the lowest optical mode at Γ is 95 cm⁻¹, with 70% of its kinetic energy on Fe and 23% on Cl; and the lowest mode of the waves that double the cell, at q = (0, 1/2, 1), is 85 cm⁻¹, with 65% of its kinetic energy on Fe, 18% on Cl and 14% on O. A mode can be low because its atoms are heavy, so these shares needn't show which atom is held most loosely.", "A separate calculation of its harmonic spectrum, by frozen waves, found no imaginary mode at its own wavevectors.", "The remaining notes are on the crystal's structure and ground state.", "The crystal's relaxation moved far from the starting structure.", "The crystal's relaxation began in space group F-43c with 48 atoms in the primitive cell, and didn't keep that symmetry."]}, "run_times": {"this_property": ["Drawing of randomly displaced supercells: 5 s on 4 vCPUs (AMD EPYC).", "r²SCAN+U single point, 52 runs (spin-polarised): from 46 s (144 atoms, 2 k-points) to 11 min (240 atoms, 4 k-points) on 16 vCPUs, summing to 2.7 h.", "PBEsol+U single point, 3 runs (48 atoms, spin-polarised): from 14 s (3×3×3 k-mesh) to 39 s (108 k-points) on 16 vCPUs (AMD EPYC), summing to 75 s.", "PBEsol+U search for the lowest filling of the orbitals (48 atoms, 9 k-points, spin-polarised, light settings): 2.8 min on 4 vCPUs (AMD EPYC).", "PBEsol+U relaxation (48 atoms, 3×3×3 k-mesh, spin-polarised, 6 steps): 38 s on 16 vCPUs (AMD EPYC).", "PBEsol+U single point with band energies, 2 runs (48 atoms, 108 k-points, spin-polarised): 52 s (bands at 25 k-points) and 71 s (bands at 44 k-points) on 16 vCPUs (AMD EPYC).", "PBEsol+U DFPT permittivity and Born charges with their ground state (48 atoms, 3×3×3 k-mesh, spin-polarised): 11 min on 16 vCPUs (AMD EPYC).", "phono3py and FourPhonon, phonon Boltzmann transport with three-phonon scattering and randomly sampled four-phonon processes, after a fit of force constants to given forces (48 atoms, 225 three-phonon q-points): 17 min on 16 vCPUs (AMD EPYC).", "Together these used 51 vCPU-hours."]}}